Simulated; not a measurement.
{"formula": "TaRh", "space_group": "P4/mmm", "property": "optical response and colour of a metal", "method": {"name": "r²SCAN", "program": "dft", "known_error": "In our tests on 21 metals, its reflectance near 633 nm missed the measured one by 4 percentage points in the median, but by 19 to 28 in copper, TiN and AuAl₂, and in an earlier test by 38 in VN."}, "notes": ["The spectrum is that of independent particles, without local fields or spin–orbit coupling. The free electrons' damping isn't calculated, but taken as 0.1 eV. The transitions between bands are smeared by 0.1 eV, and their lifetimes, which would smooth peaks and dips, are left out.", "A reflectance is a flat surface's at normal incidence, and the colour is that of its mirror reflection in daylight. They and ε are means over polarisations. The film is free-standing and has that mean ε, and the sunlight is AM1.5G. The sphere is far smaller than the wavelength, and a value for a range is a mean over photon energy. The dip is the lowest clear local minimum from 390 to 750 nm, and its place is only rough.", "The lowest plasmon is taken as the first energy at which ε₁ rises through zero with an ε₂ under 2, or under 5 if that zero is sharp. The strongest peak of energy loss can lie far higher. Over 8 eV ε₁ often grazes zero, so the plasmon can be many eV wide, and another zero could have counted. Its energy hasn't been tested against measurement."], "caution": "The crystal's structure or ground state is in some doubt; see the notes after the results.", "values": {"unscreened_plasma_energy_of_free_electrons_eV": 7.49, "least_unscreened_plasma_energy_over_polarisations_eV": 7.43, "polarisation_of_plasmon_and_onset": "none, as they are those of the mean ε", "lowest_plasmon_eV": 10.24, "interband_onset_eV": null, "reflectance_percent": {"450 nm": 57, "550 nm": 58, "633 nm": 53, "650 nm": 51}, "permittivity_at_633_nm": {"ε1": 8.6, "ε2": 26}, "dip_in_reflectance": {"wavelength_nm": 720, "reflectance_percent": 48}, "interband_ε2": {"0.5 eV": 36, "0.75 eV": 22, "1 eV": 17, "1.25 eV": 15, "1.5 eV": 15, "2 eV": 27, "3 eV": 20, "5 eV": 13}, "colour_CIELAB": {"L*": 81, "a*": -4, "b*": 0, "C*": 4}, "sunlight_absorbed_by_an_opaque_piece_percent": 36, "daylight_through_a_10_nm_film_percent": 15, "width_of_hyperbolic_range_eV": 0.0, "absorption_of_a_small_sphere_in_water_um2_per_um3": {"400 to 700 nm": 11, "700 to 1350 nm": 6.3}, "mean_interband_ε2_from_800_to_2500_nm": 20}, "structure": {"cell": {"a": 2.857, "c": 3.825}, "sites": [["Ta", "1a", 0, 0, 0], ["Rh", "1d", 0.5, 0.5, 0.5]], "relaxed_in": "r²SCAN", "starting_structure": "a calculated one, made by putting other elements into a structure from the Materials Project or the Crystallography Open Database and relaxing it with the learned potential PET-OMat"}, "ground_state": {"method": "r²SCAN", "program": "dft", "energy_above_hull_meV_per_atom": 23, "magnetic_order": "none"}, "notes_on_the_results": {"notes": ["The free electrons' plasma energy is 7.49 eV (7.4 across c and 7.6 along c). The mean ε₁ first rises through zero at 1.56 eV, but with an ε₂ of 17 that is too damped to count as a plasmon. The lowest zero that is sharp, or has little loss, is the plasmon at 10.24 eV.", "Up to 8 eV, the mean ε₂ of the transitions between bands has a local peak of 30 at 2.2 eV. It is already over 1 at 0.3 eV, the lowest energy that is looked at, so no onset is given. A clear window, in which it stays under 1 just above the plasmon, is looked for only where the plasmon lies under 5 eV.", "At 633 nm, by axis, ε is 9.7 + 32i across c and 6.5 + 14i along c. Depending on the polarisation, it reflects 57% across c and 43% along c, a contrast of 14 points.", "Between 0.5 and 5 eV, a small sphere of it in water absorbs with its most prominent peak at 1.54 eV, where its cross-section for each volume is 11 μm² per μm³ and ε is −4.3 + 9.5i for the polarisation that absorbs most. By 5 eV that cross-section has risen further, to 44. The sphere's plasmon needs ε₁ near −3.5 and a small ε₂.", "From 3.28 eV to 4.92 eV, ε₁ is negative for one polarisation and positive for another, and that is the widest of several such stretches. But to count as hyperbolic it has to be larger in size than ε₂ in both, and no such range is 0.05 eV wide. Within that stretch it comes nearest at 3.87 eV, where ε is −5.1 + 14i across c and 4.9 + 13i along c.", "The remaining notes are on the crystal's structure and ground state.", "Learned potentials relaxed some other structures of this formula and put them higher, and DFT didn't calculate them, so one may still be lower."]}, "run_times": {"this_property": ["r²SCAN single point with independent-particle optics (2 atoms, 1,936 k-points, 21 empty bands): 3.4 min on 4 vCPUs (AMD EPYC)."]}}